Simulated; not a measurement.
{"series": "H₂S through sheets with a ten-atom hole (two fused rings) whose 8 rim atoms each carry one H", "what_changes": "the sheet", "about": "These values are gathered from the members' own records, and the series may have further members that aren't given here. A pair of members is compared in the methods that have both. The methods disagree on it if two put it in opposite orders, each by more than any stated margin, and it's otherwise too close to tell if one is within that margin. Signs are counted likewise. A percentage is null where the mean size is within the margin. Agreement between methods doesn't show that they're right.", "quantities": [{"quantity": "the highest saddle on the lowest way through that was found, over the free gas and the empty sheet (negative where it's no barrier to a molecule that comes from the gas), in eV", "methods_and_checks": ["Plane-wave PAW DFT in VASP 6.6.1, on a neutral, free-standing sheet. r²SCAN+rVV10 (in TaS₂ and NbS₂, rev-vdW-DF2) relaxed the minima and paths, which the learned potential PET-MAD-S 1.6 proposed, and the other functionals are single points at its structures. Energies are static, with no zero-point terms. This kind missed four of its five marks against measurements, in r²SCAN+rVV10, one of them only for want of two rates. The barriers out of bilayer silica's cage for Ar, Kr and Xe are 1% under, 11% over and 22% over those that we infer from release temperatures on Ru (Zhong et al., Adv. Funct. Mater. 29, 1806583), so their rise from Ar to Xe is 57% too steep. Ten wells on graphene are 19% deeper in all than values scaled from graphite's, and neon's twice as deep. Three wells' heights are within 4%. Of twelve measured limits on rates through perfect sheets, ten are met, and for two we have no rate. We found no measured barrier for a known vacancy, boundary or hole, so those are unchecked. The search can miss a lower path or minimum. Eight random cases were searched again, harder and from another seed: seven gave the same within 2 meV, and one a top 16% higher. In cells 1.8 times as large, three cases on graphene and h-BN had tops and wells within 7%. The other functionals are at the main one's lattice constant, so part of their spread is strain. In graphene and h-BN, RPBE gains about 0.8 eV for each Å by which the sheet's bonds lengthen in all, which can be most of a low barrier, and rev-vdW-DF2 a third of that. On the chalcogenides that turns the relaxations' noise into up to 0.01 eV, or all of helium's well. "], "members": [{"member": "graphene", "note": "Another proposed path gave no reliable top, and could be lower. At the top the sheet's bonds are 0.54 Å longer in all than when it is empty. By a fit across our cases, that alone lowers RPBE+D3(0)'s value by about 0.4 eV, as the sheet isn't at its own lattice constant, so the spread here isn't that of the fully relaxed methods.", "r²SCAN+rVV10": 0.35, "HSE06+D3(BJ)": 0.44, "rev-vdW-DF2": 0.27, "RPBE+D3(0)": 0.0}, {"member": "monolayer h-BN", "note": "At the top the sheet's bonds are 0.54 Å longer in all than when it is empty. By a fit across our cases, that alone lowers RPBE+D3(0)'s value by about 0.4 eV, as the sheet isn't at its own lattice constant, so the spread here isn't that of the fully relaxed methods.", "r²SCAN+rVV10": 0.281, "HSE06+D3(BJ)": 0.375, "rev-vdW-DF2": 0.188, "RPBE+D3(0)": -0.01}], "agreement": {"margin": 0.05, "all methods": {"on_each_member's_sign": {"agree": 0, "disagree": 0, "too_close_to_tell": 2}, "on_each_pair's_order": {"agree": 0, "disagree": 0, "too_close_to_tell": 1}}, "HSE06+D3(BJ) against r²SCAN+rVV10": {"on_each_member's_sign": {"agree": 2, "disagree": 0}, "on_each_pair's_order": {"agree": 1, "disagree": 0}, "mean_difference": 0.092, "mean_absolute_difference_as_percent_of_the_mean_size": 29.2, "mean_absolute_difference_in_changes_between_members_as_percent_of_their_mean_size": 5.8}, "rev-vdW-DF2 against r²SCAN+rVV10": {"on_each_member's_sign": {"agree": 2, "disagree": 0}, "on_each_pair's_order": {"agree": 1, "disagree": 0}, "mean_difference": -0.0865, "mean_absolute_difference_as_percent_of_the_mean_size": 27.4, "mean_absolute_difference_in_changes_between_members_as_percent_of_their_mean_size": 18.8}, "RPBE+D3(0) against r²SCAN+rVV10": {"on_each_member's_sign": {"agree": 0, "disagree": 0, "too_close_to_tell": 2}, "on_each_pair's_order": {"agree": 0, "disagree": 0, "too_close_to_tell": 1}, "mean_difference": -0.321, "mean_absolute_difference_as_percent_of_the_mean_size": 101.6, "mean_absolute_difference_in_changes_between_members_as_percent_of_their_mean_size": 85.5}}}, {"quantity": "the lowest unbonded minimum that was found at the opening before any hump of the way through, from above, over the free gas and the empty sheet (negative where it binds), in eV", "methods_and_checks": ["Plane-wave PAW DFT in VASP 6.6.1, on a neutral, free-standing sheet. r²SCAN+rVV10 (in TaS₂ and NbS₂, rev-vdW-DF2) relaxed the minima and paths, which the learned potential PET-MAD-S 1.6 proposed, and the other functionals are single points at its structures. Energies are static, with no zero-point terms. This kind missed four of its five marks against measurements, in r²SCAN+rVV10, one of them only for want of two rates. The barriers out of bilayer silica's cage for Ar, Kr and Xe are 1% under, 11% over and 22% over those that we infer from release temperatures on Ru (Zhong et al., Adv. Funct. Mater. 29, 1806583), so their rise from Ar to Xe is 57% too steep. Ten wells on graphene are 19% deeper in all than values scaled from graphite's, and neon's twice as deep. Three wells' heights are within 4%. Of twelve measured limits on rates through perfect sheets, ten are met, and for two we have no rate. We found no measured barrier for a known vacancy, boundary or hole, so those are unchecked. The search can miss a lower path or minimum. Eight random cases were searched again, harder and from another seed: seven gave the same within 2 meV, and one a top 16% higher. In cells 1.8 times as large, three cases on graphene and h-BN had tops and wells within 7%. The other functionals are at the main one's lattice constant, so part of their spread is strain. In graphene and h-BN, RPBE gains about 0.8 eV for each Å by which the sheet's bonds lengthen in all, which can be most of a low barrier, and rev-vdW-DF2 a third of that. On the chalcogenides that turns the relaxations' noise into up to 0.01 eV, or all of helium's well. "], "members": [{"member": "graphene", "r²SCAN+rVV10": -0.27, "HSE06+D3(BJ)": -0.277, "rev-vdW-DF2": -0.254, "RPBE+D3(0)": -0.305}, {"member": "monolayer h-BN", "r²SCAN+rVV10": -0.25, "HSE06+D3(BJ)": -0.237, "rev-vdW-DF2": -0.255, "RPBE+D3(0)": -0.3}], "agreement": {"margin": 0.02, "all methods": {"on_each_member's_sign": {"agree": 2, "disagree": 0}, "on_each_pair's_order": {"agree": 0, "disagree": 0, "too_close_to_tell": 1}}, "HSE06+D3(BJ) against r²SCAN+rVV10": {"on_each_member's_sign": {"agree": 2, "disagree": 0}, "on_each_pair's_order": {"agree": 0, "disagree": 0, "too_close_to_tell": 1}, "mean_difference": 0.003, "mean_absolute_difference_as_percent_of_the_mean_size": 3.8, "mean_absolute_difference_in_changes_between_members_as_percent_of_their_mean_size": 100.0}, "rev-vdW-DF2 against r²SCAN+rVV10": {"on_each_member's_sign": {"agree": 2, "disagree": 0}, "on_each_pair's_order": {"agree": 0, "disagree": 0, "too_close_to_tell": 1}, "mean_difference": 0.0055, "mean_absolute_difference_as_percent_of_the_mean_size": 4.0, "mean_absolute_difference_in_changes_between_members_as_percent_of_their_mean_size": 105.0}, "RPBE+D3(0) against r²SCAN+rVV10": {"on_each_member's_sign": {"agree": 2, "disagree": 0}, "on_each_pair's_order": {"agree": 0, "disagree": 0, "too_close_to_tell": 1}, "mean_difference": -0.0425, "mean_absolute_difference_as_percent_of_the_mean_size": 16.3, "mean_absolute_difference_in_changes_between_members_as_percent_of_their_mean_size": 75.0}}}]}